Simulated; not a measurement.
{"formula": "Y2Ru2Ir3B4", "space_group": "Fmmm", "property": "relaxed structure and formation energy", "method": {"name": "r²SCAN", "program": "dft", "known_error": "On alloys and other crystals with few anions or none in our tests, it missed measured formation enthalpies by 0.05 eV per atom and volumes by 1.5% on average. Its competing phases and elements may have used one too. Put on one zero, their energies agreed within 0.13 meV per atom in nine of ten, but about one magnetic run in fifty ended in another state."}, "notes": ["A learned potential took the relaxation's first steps, and DFT finished it. No distortion of lower symmetry was looked for, except any that an order of spins or orbitals brings, so the crystal may be unstable against one.", "The values with spin–orbit coupling rest on a further run, with no atom moved. All the others leave it out.", "The hull is built from a list of measured and predicted phases of these elements, in the same method. Most of those were relaxed by a learned potential and then loosely by DFT, which in a few left the potential's cell as it was.", "In our tests the cohesive energies of 22 transition metals missed by 0.4 eV per atom on average, and a compound carries its elements' errors in proportion.", "The states at the Fermi level are averaged over about 0.1 eV.", "A label such as Ir1 counts that element's sites, in the structure's order.", "Our list of phases has no other structure of this formula, so none was compared."], "structure": {"cell": {"a": 5.461, "b": 9.619, "c": 11.492}, "sites": [["Y", "8i", 0, 0, 0.3617], ["Ru", "8e", 0.25, 0.25, 0], ["Ir", "4a", 0, 0, 0], ["Ir", "8f", 0.25, 0.25, 0.25], ["B", "16m", 0, 0.1596, 0.1309]], "relaxed_in": "r²SCAN", "before_relaxation": {"source": "a calculated one from the Open Quantum Materials Database", "space_group": "Fmmm", "cell": {"a": 5.479, "b": 9.701, "c": 11.529}, "sites": [["Y", "8i", 0, 0, 0.3611], ["Ru", "8e", 0.25, 0.25, 0], ["Ir", "4a", 0, 0, 0], ["Ir", "8f", 0.25, 0.25, 0.25], ["B", "16m", 0, 0.1578, 0.1316]]}}, "values": {"formation_energy_eV_per_atom": -0.759, "energy_above_hull_meV_per_atom": 0, "cohesive_energy_eV_per_atom": 6.85, "band_gap_eV": 0.0, "states_at_fermi_level_per_eV_per_atom": 0.53, "unenhanced_sommerfeld_coefficient_mJ_per_K2_per_mol_of_atoms": 1.26, "density_g_per_cm3": 11.0, "volume_Å3_per_atom": 13.72, "magnetic_order": "none", "formation_energy_with_spin_orbit_eV_per_atom": -0.753, "band_gap_with_spin_orbit_eV": 0.0, "states_at_fermi_level_with_spin_orbit_per_eV_per_atom": 0.54, "dimensions_of_bonding": 3, "is_polar": false, "nearest_neighbours_Å": {"Ir–B": 2.12, "Ru–B": 2.21, "Y–Ir": 3.05}, "neighbours": {"Y": "6 Ir (4 at 3.05 and 2 at 3.16 Å), 8 B (2 at 3.06, 4 at 3.13 and 2 at 3.28 Å), 1 Y at 3.18 Å and 4 Ru at 3.19 Å", "Ru": "4 B at 2.21 Å, 2 Ru at 2.73 Å, 4 Ir (2 at 2.77 and 2 at 2.87 Å) and 4 Y at 3.19 Å", "Ir1": "4 B at 2.15 Å, 4 Ru at 2.77 Å and 4 Y at 3.16 Å", "Ir2": "4 B at 2.12 Å, 2 Ir at 2.73 Å, 2 Ru at 2.87 Å and 4 Y at 3.05 Å", "B": "3 Ir (2 at 2.12 and 1 at 2.15 Å), 2 Ru at 2.21 Å and 4 Y (1 at 3.06, 2 at 3.13 and 1 at 3.28 Å)"}, "lowest_mixture_of_other_formulas": [{"formula": "YRuIrB2", "space_group": "F222", "share_of_atoms": 0.606, "formation_energy_eV_per_atom": -0.765, "structure_is_from": "our own calculations"}, {"formula": "Y2Ir5B4", "space_group": "Fmmm", "share_of_atoms": 0.333, "formation_energy_eV_per_atom": -0.825, "structure_is_from": "OQMD"}, {"formula": "Ru", "share_of_atoms": 0.061}], "energy_above_that_mixture_meV_per_atom": -20}, "notes_on_the_results": {"notes": ["The formation energy is relative to hcp Y (ferromagnetic in r²SCAN, unlike the real metal; the moments lower it by about 40 meV per atom), hcp Ru, fcc Ir and α-rhombohedral B.", "The relaxed crystal is itself among the listed phases, one from OQMD.", "No lower state came from starting with parallel or opposed spins."]}, "run_times": {"relaxation_and_ground_state": ["The learned potential PET-MAD, first guess at the structure, which DFT may not use (11 atoms): 15 s on 4 vCPUs (AMD EPYC).", "r²SCAN single point, 6 runs (11 atoms): from 10 s (240 k-points, light settings) to 18 s (240 k-points, spin-polarised, light settings) on 4 vCPUs (AMD EPYC), summing to 83 s.", "r²SCAN single point, 6 runs: from 12 s (11 atoms, 240 k-points, spin-polarised, light settings) to 58 s (22 atoms, 128 k-points, spin-polarised, light settings) on 16 vCPUs (AMD EPYC), summing to 2.2 min.", "r²SCAN relaxation (11 atoms, 256 k-points, 5 steps): 11 s on 16 vCPUs (AMD EPYC).", "r²SCAN single point with band energies (11 atoms, 7×7×7 k-mesh, bands at 258 k-points): 15 s on 16 vCPUs (AMD EPYC).", "r²SCAN single point with density of states (11 atoms, 162 k-points, 1,296-point k-mesh for the density of states): 9 s on 16 vCPUs (AMD EPYC).", "r²SCAN+SOC single point with density of states (11 atoms, 162 k-points, 1,296-point k-mesh for the density of states): 32 s on 16 vCPUs (AMD EPYC).", "Together these used 60 vCPU-minutes."]}}